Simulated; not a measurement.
{"formula": "V5Ge3", "space_group": "I4/mcm", "property": "relaxed structure and ground state", "method": {"name": "r²SCANh", "program": "dft", "in_general": "The crystal is relaxed with density functional theory in a plane-wave PAW code, using r²SCANh, a hybrid of r²SCAN with a tenth of exact exchange, with spin. DFT starts from a learned potential's guess (PET-MAD or PET-OMat) where that lies near the starting structure, and from the starting structure too where the guess goes far. A few collinear magnetic orders are tried wherever a moment survives, and the relaxation keeps the starting symmetry unless such an order lowers it. All this is at 0 K, for perfectly ordered crystals, without zero-point energy, spin–orbit coupling, a Hubbard U or long-range dispersion forces. Here r²SCAN relaxes each crystal first and searches its magnetic orders. r²SCANh then relaxes it again on a coarser k-mesh, and its energy is corrected to the usual mesh by the change that r²SCAN shows between the two. That leaves an error of about 2 meV per atom in an insulator, and up to 20 in a metal. Where both functionals give a crystal no moments and a gap of over 0.15 eV, and r²SCAN shows that the coarser mesh displaces its structure, that is corrected in the same way."}, "caution": "Some of these results are doubtful; see the notes after them.", "values": {"volume_Å3_per_atom": 14.11, "density_g_per_cm3": 6.95, "band_gap_eV": 0.0, "magnetic_order": "antiferromagnetic", "net_spin_moment_μB_per_formula_unit": 0.0, "largest_atomic_spin_moment_μB": 1.69}, "structure": {"cell": {"a": 9.662, "c": 4.837}, "sites": [["V", "4b", 0, 0.5, 0.25], ["V", "16k", 0.0768, 0.2271, 0], ["Ge", "4a", 0, 0, 0.25], ["Ge", "8h", 0.1641, 0.6641, 0]], "relaxed_in": "r²SCANh", "starting_structure": "a calculated one from the Materials Project", "before_relaxation": {"space_group": "I4/mcm", "cell": {"a": 9.576, "c": 4.853}, "sites": [["V", "4b", 0, 0.5, 0.25], ["V", "16k", 0.0749, 0.2286, 0], ["Ge", "4a", 0, 0, 0.25], ["Ge", "8h", 0.1664, 0.6664, 0]]}}, "notes_on_the_results": {"notes": ["Relaxed V₅Ge₃: space group I4/mcm, 16 atoms in the primitive cell, 14.11 Å³ per atom, 6.95 g/cm³", "Neighbours: V1 has 10 V (2 at 2.42 and 8 at 2.99 Å) and 4 Ge at 2.55 Å. V2 has 6 Ge at 2.55 to 2.77 Å and 9 V at 2.68 to 3.28 Å. Ge1 has 2 Ge at 2.42 Å and 8 V at 2.61 Å. Ge2 has 10 V (4 at 2.55, 2 at 2.58 and 4 at 2.77 Å).", "Formation energy: −0.521 eV per atom, from bcc V (space group Im-3m) and Ge (space group Fd-3m).", "Magnetism: antiferromagnetic, with no net moment. Spins are opposed in all of the V2–V2 pairs at 2.68 Å and in all at 2.84 Å. The moments within atomic spheres, whose radii are about 0.4 of each atom's shortest bond and so grow with it, are V2 ±1.69 μB. This order is the lowest that a search in r²SCAN found from eight collinear starts. r²SCANh didn't give both parallel and opposed spins in states that can be compared, so no energy between orders is given. In r²SCAN itself, the best order with opposed spins lies 20 meV per magnetic atom below parallel spins.", "r²SCANh began from r²SCAN's result, and ran on a coarser k-mesh. r²SCAN makes this crystal a metal, unlike r²SCANh, so it can't correct the energy for that mesh, which may leave it off by a few meV per atom.", "r²SCAN had relaxed the crystal to 13.85 Å³ per atom.", "Band gap (r²SCANh): none, as the valence and conduction bands overlap, by at least 0.04 eV."]}, "run_times": {"this_calculation": ["r²SCAN single point, 11 runs: from 10 s (16 atoms, 45 k-points, spin-polarised) to 4.4 min (32 atoms, 80 k-points, spin-polarised, light settings) on 4 vCPUs, summing to 11 min.", "r²SCAN single point, 2 runs (16 atoms, spin-polarised): 20 s (160 k-points, light settings) and 95 s (375 k-points) on 16 vCPUs (Intel Xeon).", "r²SCAN relaxation (16 atoms, 160 k-points, 6 steps): 23 s on 4 vCPUs (Intel Xeon Platinum 8488C).", "r²SCAN relaxation (16 atoms, 160 k-points, spin-polarised, 6 steps): 21 s on 16 vCPUs (Intel Xeon).", "r²SCANh single point (16 atoms, 81 k-points, spin-polarised): 76 s on 32 vCPUs (AMD EPYC).", "r²SCANh single point (16 atoms, 81 k-points, spin-polarised): 7.2 min on 16 vCPUs (Intel Xeon).", "r²SCANh single point (16 atoms, 81 k-points, spin-polarised): 10 min on 32 vCPUs (Intel Xeon).", "r²SCANh single point, 2 runs (16 atoms, 81 k-points): 76 s and 9.9 min (spin-polarised) on 16 vCPUs.", "r²SCANh relaxation (16 atoms, 81 k-points, spin-polarised, 5 steps): 3.1 min on 32 vCPUs (Intel Xeon).", "r²SCAN single point with band energies (16 atoms, 375 k-points, bands at 169 k-points, spin-polarised): 3.1 min on 16 vCPUs (Intel Xeon).", "r²SCANh single point with band energies (16 atoms, 81 k-points, bands at 7 k-points, spin-polarised): 4.0 min on 16 vCPUs (Intel Xeon).", "Together these used 16 vCPU-hours."]}}